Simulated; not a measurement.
{"formula": "ErCu2Ge2", "space_group": "I4/mmm", "property": "Bader charges", "method": {"name": "r²SCAN, with Bader's analysis of the density", "program": "our DFT code", "known_error": "In our tests on ten compounds of lanthanides with 4f in the core, our DFT code's charge on the lanthanide was 0.03 to 0.08 e higher than VASP's, and no other element's differed by more."}, "notes": ["A Bader charge is not an oxidation state: in a salt it's usually smaller, and in an alloy it also counts how the atoms share the space.", "Our own script averages the atoms' charges, and gives any maximum of the density on a bond between two like atoms of a non-metal or metalloid to those atoms.", "Electrons between the atoms, as in an electride, count as an atom's unless the density has a maximum there.", "The remaining notes are on the crystal's structure and ground state.", "Er is calculated as trivalent, with its 4f electrons held in the core, so their moment and levels are left out. Its PAW file is pslibrary's, regenerated with an added f projector that was set by agreement with VASP."], "values": {"mean_charges_e": {"Er": 1.64, "Cu": -0.15, "Ge": -0.67}, "mean_basin_volumes_Å3": {"Er": 16.0, "Cu": 13.8, "Ge": 19.1}}, "structure": {"cell": {"a": 3.994, "c": 10.266}, "sites": [["Er", "2a", 0, 0, 0], ["Cu", "4d", 0, 0.5, 0.25], ["Ge", "4e", 0, 0, 0.3817]], "relaxed_in": "r²SCAN", "starting_structure": "a calculated one from the Materials Project"}, "ground_state": {"method": "r²SCAN", "program": "our DFT code", "energy_above_hull_meV_per_atom": 0, "magnetic_order_without_4f_moments": "none"}, "run_times": {"this_property": ["Our DFT code, r²SCAN single point with Bader charges (5 atoms, 1,125 k-points): 12 s on 4 vCPUs (AMD EPYC)."]}}